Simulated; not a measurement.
{"formula": "LaMg4Pd2", "space_group": "Cmmm", "property": "relaxed structure and formation energy", "method": {"name": "r²SCAN", "program": "dft", "known_error": "On alloys and other crystals with few anions or none in our tests, it missed measured formation enthalpies by 0.05 eV per atom and volumes by 1.5% on average. Its competing phases and elements may have used any of our builds. Put on one zero, their energies agreed within 0.13 meV per atom in nine of ten, but about one magnetic run in fifty ended in another state."}, "notes": ["A learned potential took the relaxation's first steps, and DFT finished it. No distortion of lower symmetry was looked for, except any that an order of spins or orbitals brings, so the crystal may be unstable against one.", "The hull is built from a list of measured and predicted phases of these elements, in the same method. Most of those were relaxed by a learned potential and then loosely by DFT, which in a few left the potential's cell as it was.", "In our tests the cohesive energies of 22 transition metals missed by 0.4 eV per atom on average, and a compound carries its elements' errors in proportion.", "The states at the Fermi level are averaged over about 0.1 eV.", "A label such as Mg1 counts that element's sites, in the structure's order.", "The formation energy is relative to double hcp La, hcp Mg and fcc Pd (ferromagnetic in r²SCAN, unlike the real metal; the moments lower that metal by about 10 meV per Pd atom)."], "values": {"formation_energy_eV_per_atom": -0.463, "energy_above_hull_meV_per_atom": 72, "cohesive_energy_eV_per_atom": 3.17, "band_gap_eV": 0.0, "states_at_fermi_level_per_eV_per_atom": 0.5, "unenhanced_sommerfeld_coefficient_mJ_per_K2_per_mol_of_atoms": 1.18, "density_g_per_cm3": 4.87, "volume_Å3_per_atom": 21.85, "magnetic_order": "none", "dimensions_of_bonding": 3, "is_polar": false, "nearest_neighbours_Å": {"Mg–Pd": 2.68, "La–Pd": 3.31}, "neighbours": {"La": "8 Pd at 3.31 Å and 8 Mg (4 at 3.66 and 4 at 3.67 Å)", "Mg1": "2 Pd at 2.68 Å (105° apart), 8 Mg (4 at 3.02, 2 at 3.22 and 2 at 3.23 Å) and 2 La at 3.67 Å [cuboctahedron]", "Mg2": "2 Pd at 2.69 Å (106° apart), 8 Mg (4 at 3.02, 2 at 3.22 and 2 at 3.23 Å) and 2 La at 3.66 Å", "Pd": "4 Mg (2 at 2.68 and 2 at 2.69 Å), 1 Pd at 2.70 Å and 4 La at 3.31 Å"}, "lowest_mixture_of_other_formulas": [{"formula": "LaMg2Pd", "space_group": "Cmcm", "share_of_atoms": 0.571, "formation_energy_eV_per_atom": -0.54, "structure_is_from": "the Materials Project"}, {"formula": "Mg2Pd", "space_group": "Fd-3m", "share_of_atoms": 0.429, "formation_energy_eV_per_atom": -0.528, "structure_is_from": "the Materials Project"}], "energy_above_that_mixture_meV_per_atom": 72}, "structure": {"cell": {"a": 4.294, "b": 16.725, "c": 4.26}, "sites": [["La", "2a", 0, 0, 0], ["Mg", "4i", 0, 0.3222, 0], ["Mg", "4j", 0, 0.1778, 0.5], ["Pd", "4j", 0, 0.4192, 0.5]], "relaxed_in": "r²SCAN", "before_relaxation": {"source": "a calculated one from the Alexandria database", "space_group": "Cmmm", "cell": {"a": 4.341, "b": 16.562, "c": 4.305}, "sites": [["La", "2a", 0, 0, 0], ["Mg", "4i", 0, 0.3213, 0], ["Mg", "4j", 0, 0.1785, 0.5], ["Pd", "4j", 0, 0.4181, 0.5]]}}, "notes_on_the_results": {"notes": ["Another structure of this formula, one from Alexandria in space group P4_2/mnm, lies 64 meV per atom below the crystal. That structure has a formation energy of −0.527 eV per atom and 21.3 Å³ per atom, and is listed with 14 atoms in its primitive cell. On its own mesh of k-points, that structure's gap is zero in r²SCAN.", "No lower state came from starting with parallel spins."]}, "run_times": {"relaxation_and_ground_state": ["The learned potential PET-MAD, first guess at the structure, which DFT may not use (7 atoms): 9 s on 4 vCPUs (AMD EPYC).", "r²SCAN single point, 5 runs (7 atoms): from 10 s (216 k-points, light settings) to 19 s (540 k-points) on 4 vCPUs (Intel Xeon), summing to 72 s.", "r²SCAN relaxation, 2 runs (7 atoms, 5 steps): 11 s (280 k-points) and 16 s (540 k-points) on 16 vCPUs (Intel Xeon).", "r²SCAN single point with band energies (7 atoms, 270 k-points, bands at 262 k-points): 16 s on 16 vCPUs (Intel Xeon).", "Together these used 17 vCPU-minutes."]}}